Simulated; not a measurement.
{"material": "amorphous SiO₂/largely crystalline HfO₂ with an oxide layer of 50% Nb and 50% Tl", "family": "dipole layers between amorphous silica and largely crystalline hafnia", "design": {"dopant": "Nb", "codopant": "Tl", "share": 50}, "added_cations_1e14_per_cm2": {"Nb": 3.63, "Tl": 3.63}, "method": "Learned potentials made this structure. NEP89 quenched the two films, and PET-MAD relaxed them, and then, with every mass set to 25 u, melted the middle of the stack at 5000 K, held it at 3200 K for 4.5 ps, cooled it to 1400 K in 9 ps and then to 100 K, and relaxed it. r²SCAN at 500 eV (PAW, Γ point, dipole correction) then relaxed it for up to 12 steps, towards 0.12 eV/Å. Atoms tagged 0 stayed where the potentials put them, and those tagged 2 moved as one body. The undoped stacks' and crystalline oxides' values were calculated beforehand in the DFT code, with the same PAW files. A threshold shift is the vacuum step of a blank, which is the same stack with a layer of HfO₂, less this stack's.", "check_against_measurements": "This method missed its check: for six elements, differences between mean shifts were 0.32 V off, where 0.25 was allowed and predicting no change gives 0.44. That supports a large change's direction, and not its size. The other quantities are unchecked. No measured shift was compared for Nb. No measured shift was compared for Tl.", "limits": "There is no silicon channel, gate metal or fixed charge, and the layer was put at the interface by hand. The potentials have no explicit long-range electrostatics. PET-MAD's energies favour large dipoles more than r²SCAN's do, so it probably exaggerates differences between layers. The slab's free faces can set its gap. The melt's height is fixed by an assumed volume for each oxide, which the added thickness mostly repeats.", "note": "This is one small glass. Its step scatters from glass to glass by 0.6 to 1.2 V, depending on the layer, so only the mean of many is a prediction. A state's shares are as the DFT code divides it among the atoms, and another division would give other shares.", "zero_of_the_shifts": "The blank only adds HfO₂ to HfO₂, which should shift nothing, yet its vacuum step lies 0.26 ± 0.05 V from that of the stack with no layer, for an unknown cause. So the zero of these shifts is unsure by about that much, and those from the blank were mostly more negative than the measured ones.", "threshold_shift_of_all_cells_V": {"mean": -0.577, "standard_error": 0.077, "cells": 125, "mean_from_the_stack_with_no_layer": -0.313}, "r2SCAN": {"vacuum_step_hafnia_less_silica_eV": 0.134, "slab_gap_eV": 3.351, "highest_filled_state_shares": {"O": 0.95, "Si": 0.0, "Hf": 0.05, "Tl": 0.0, "Nb": 0.0}, "lowest_empty_state_shares": {"O": 0.33, "Si": 0.01, "Hf": 0.02, "Tl": 0.04, "Nb": 0.61}, "threshold_shift_V": -1.751, "largest_force_left_eV_per_angstrom": 0.059, "dopants": {"Nb": {"effective_coordination_number": 4.57, "oxygen_bond_angstrom": 1.906, "share_of_its_oxygens_on_Si": 0.12, "share_of_its_oxygens_on_Hf": 0.59}, "Tl": {"effective_coordination_number": 4.22, "oxygen_bond_angstrom": 2.766, "share_of_its_oxygens_on_Si": 0.2, "share_of_its_oxygens_on_Hf": 0.6}}, "Si_O_Si_bridges": 47, "oxygens_on_one_Si": 2, "O_O_bonds": 0}, "structure_from_the_learned_potentials": {"cell_angstrom": [10.5, 10.5, 29.0], "elements": "O O O O Si O Si O O O O O Si O O Si Si Si O Si Si O O O Si O Si O O Si O O O Si O O O O O Si Si O O Si O O O O O Si Si O O O O O O Si Si O Si O O O Si Si O O Si O O Si O O Hf Hf O O O O O O O O O Hf Hf O Hf O Hf Hf Hf Hf O O Hf O Hf O O O O O O O O Hf Hf O Hf Hf Hf O O O Hf O O O O O O Hf O Hf O O O O O O Hf Hf O O O Hf O O O O Hf Hf Tl Tl O O Nb Nb O Nb O O O O O O O Tl Nb O Tl O", "tags": "10110000110111101011100100001110110111110001000101110100000011100101001011211212112221121211122221221211121222221122222121121111121221211112221211111111111111111111", "positions_angstrom": [[3.634, 7.989, 9.996], [8.443, 6.073, 7.547], [6.389, 5.133, 12.197], [5.112, 9.658, 11.549], [9.724, 2.888, 8.029], [2.887, 0.908, 7.733], [4.263, 3.494, 6.701], [10.034, 6.24, 5.537], [0.741, 9.101, 9.957], [0.174, 9.699, 12.625], [4.219, 4.968, 6.034], [10.015, 6.466, 9.905], [3.354, 1.908, 9.036], [5.022, 5.802, 10.078], [0.94, 4.607, 11.538], [7.697, 0.242, 5.558], [9.716, 0.48, 12.891], [8.454, 5.959, 5.914], [6.723, 1.378, 10.804], [2.384, 4.245, 10.824], [4.913, 5.59, 11.689], [3.634, 6.554, 7.896], [2.22, 6.694, 5.731], [8.804, 3.956, 14.294], [1.938, 1.7, 6.647], [7.77, 4.581, 5.324], [6.352, 8.117, 5.818], [4.83, 7.526, 5.674], [7.784, 5.213, 9.938], [5.683, 0.202, 10.412], [8.235, 3.25, 11.569], [3.028, 2.708, 5.945], [8.905, 8.84, 8.749], [9.026, 5.588, 8.957], [8.655, 2.882, 6.841], [8.959, 2.068, 9.23], [4.491, 7.088, 12.288], [3.663, 4.506, 11.872], [2.423, 2.722, 10.188], [8.27, 1.886, 10.691], [7.491, 9.409, 8.201], [9.236, 10.458, 5.115], [0.541, 7.594, 7.632], [1.034, 8.822, 11.566], [6.641, 9.567, 5.086], [3.904, 3.24, 8.293], [10.012, 4.357, 8.663], [6.513, 9.775, 9.412], [6.643, 8.289, 7.401], [3.693, 6.475, 9.436], [7.838, 4.809, 11.515], [2.584, 9.092, 12.015], [7.672, 0.173, 7.192], [0.766, 7.26, 11.954], [0.144, 10.117, 7.4], [0.609, 8.67, 5.231], [5.844, 3.1, 6.53], [0.024, 8.908, 8.48], [0.727, 7.261, 6.032], [7.322, 1.73, 5.006], [0.016, 5.969, 11.375], [10.349, 1.762, 13.654], [2.454, 5.499, 9.8], [1.306, 0.767, 5.474], [0.179, 10.134, 5.769], [3.993, 8.475, 11.503], [0.671, 2.4, 7.447], [9.108, 5.645, 12.195], [3.73, 6.478, 6.298], [7.495, 7.1, 5.272], [4.384, 0.966, 9.823], [7.357, 3.101, 5.912], [5.026, 5.196, 20.144], [2.615, 0.185, 18.279], [7.458, 7.057, 23.566], [1.326, 3.566, 19.913], [10.348, 8.781, 20.294], [8.605, 1.808, 23.994], [10.027, 8.757, 16.619], [8.932, 3.559, 22.181], [9.051, 5.391, 16.614], [7.952, 0.046, 18.26], [3.355, 5.304, 23.991], [0.958, 3.555, 21.988], [0.918, 8.807, 23.946], [1.275, 0.088, 19.888], [9.169, 1.832, 18.647], [8.607, 8.806, 23.994], [6.568, 3.454, 19.834], [6.206, 3.56, 21.981], [3.771, 8.908, 18.394], [3.88, 1.745, 18.633], [1.245, 6.986, 19.943], [7.458, 3.558, 23.567], [3.361, 8.811, 23.99], [6.165, 8.809, 23.935], [4.797, 8.81, 22.46], [0.01, 6.97, 18.346], [10.049, 8.808, 22.472], [3.36, 1.808, 23.99], [7.519, 5.325, 20.07], [3.677, 3.558, 22.173], [7.66, 1.755, 20.113], [4.749, 4.933, 17.046], [2.403, 5.34, 20.22], [3.681, 7.058, 22.181], [5.584, 2.876, 18.13], [4.797, 1.81, 22.46], [7.46, 0.056, 23.567], [0.916, 1.809, 23.948], [10.048, 1.809, 22.473], [2.21, 3.556, 23.571], [6.489, 0.021, 19.827], [9.435, 1.896, 16.46], [8.93, 7.061, 22.176], [6.16, 5.309, 23.938], [2.21, 7.058, 23.571], [6.207, 7.056, 21.979], [0.959, 7.061, 21.987], [5.117, 10.461, 18.287], [3.68, 0.06, 22.174], [2.392, 1.82, 20.121], [5.081, 1.778, 20.326], [2.215, 0.057, 23.572], [10.361, 1.822, 20.353], [6.492, 7.159, 19.822], [0.55, 6.42, 14.995], [0.015, 3.587, 18.44], [2.952, 3.647, 18.471], [0.913, 5.312, 23.939], [5.073, 8.846, 20.315], [8.603, 5.31, 23.99], [4.794, 5.307, 22.462], [1.028, 7.51, 16.621], [6.164, 1.811, 23.934], [10.457, 0.148, 18.431], [10.315, 5.357, 20.354], [9.049, 5.288, 18.681], [7.622, 8.848, 20.117], [8.933, 0.058, 22.181], [0.959, 0.057, 21.991], [6.208, 0.057, 21.981], [9.146, 8.881, 18.591], [10.044, 5.311, 22.466], [7.33, 9.3, 15.657], [5.161, 6.668, 15.274], [6.84, 2.233, 15.398], [9.206, 0.793, 11.39], [8.69, 2.154, 14.866], [9.22, 5.763, 14.877], [3.873, 2.027, 16.368], [3.818, 5.406, 18.633], [8.015, 3.551, 18.374], [4.755, 4.118, 14.641], [4.989, 7.186, 18.383], [2.68, 8.629, 16.594], [7.958, 7.145, 18.352], [2.447, 6.636, 18.094], [2.366, 8.721, 19.845], [1.405, 0.368, 15.993], [5.275, 3.161, 16.114], [7.95, 6.974, 14.569], [2.259, 3.68, 14.584], [8.424, 0.342, 13.911]]}, "structure_after_r2SCAN": {"cell_angstrom": [10.5, 10.5, 29.0], "elements": "O O O O Si O Si O O O O O Si O O Si Si Si O Si Si O O O Si O Si O O Si O O O Si O O O O O Si Si O O Si O O O O O Si Si O O O O O O Si Si O Si O O O Si Si O O Si O O Si O O Hf Hf O O O O O O O O O Hf Hf O Hf O Hf Hf Hf Hf O O Hf O Hf O O O O O O O O Hf Hf O Hf Hf Hf O O O Hf O O O O O O Hf O Hf O O O O O O Hf Hf O O O Hf O O O O Hf Hf Tl Tl O O Nb Nb O Nb O O O O O O O Tl Nb O Tl O", "tags": "10110000110111101011100100001110110111110001000101110100000011100101001011211212112221121211122221221211121222221122222121121111121221211112221211111111111111111111", "positions_angstrom": [[3.638, 7.965, 9.996], [8.443, 6.073, 7.547], [6.392, 5.108, 12.19], [5.111, 9.65, 11.539], [9.724, 2.888, 8.029], [2.887, 0.908, 7.733], [4.263, 3.494, 6.701], [10.034, 6.24, 5.537], [0.761, 9.064, 9.935], [0.114, 9.529, 12.571], [4.219, 4.968, 6.034], [10.008, 6.454, 9.913], [3.372, 1.9, 9.041], [5.027, 5.782, 10.072], [0.928, 4.536, 11.498], [7.697, 0.242, 5.558], [9.767, 0.367, 12.9], [8.454, 5.959, 5.914], [6.784, 1.321, 10.822], [2.397, 4.217, 10.836], [4.919, 5.576, 11.686], [3.634, 6.554, 7.896], [2.22, 6.694, 5.731], [9.005, 3.664, 14.35], [1.938, 1.7, 6.647], [7.77, 4.581, 5.324], [6.352, 8.117, 5.818], [4.83, 7.526, 5.674], [7.772, 5.208, 9.932], [5.707, 0.189, 10.423], [8.238, 3.242, 11.545], [3.028, 2.708, 5.945], [8.905, 8.837, 8.739], [9.019, 5.583, 8.966], [8.655, 2.882, 6.841], [8.979, 2.05, 9.227], [4.511, 7.077, 12.278], [3.675, 4.494, 11.868], [2.448, 2.69, 10.193], [8.32, 1.864, 10.71], [7.491, 9.409, 8.201], [9.236, 10.458, 5.115], [0.541, 7.594, 7.632], [1.057, 8.736, 11.539], [6.641, 9.567, 5.086], [3.904, 3.24, 8.293], [10.012, 4.357, 8.663], [6.516, 9.754, 9.409], [6.643, 8.289, 7.401], [3.694, 6.451, 9.439], [7.843, 4.796, 11.513], [2.588, 9.075, 11.999], [7.672, 0.173, 7.192], [0.866, 7.162, 11.905], [0.144, 10.117, 7.4], [0.609, 8.67, 5.231], [5.844, 3.1, 6.53], [0.024, 8.908, 8.48], [0.727, 7.261, 6.032], [7.322, 1.73, 5.006], [0.024, 5.909, 11.37], [10.49, 1.523, 13.748], [2.467, 5.454, 9.787], [1.306, 0.767, 5.474], [0.179, 10.134, 5.769], [4.002, 8.455, 11.505], [0.671, 2.4, 7.447], [9.123, 5.598, 12.193], [3.73, 6.478, 6.298], [7.495, 7.1, 5.272], [4.437, 0.977, 9.797], [7.357, 3.101, 5.912], [5.2, 4.78, 20.25], [2.788, -0.244, 18.412], [7.644, 6.625, 23.687], [1.496, 3.133, 20.035], [10.527, 8.369, 20.428], [8.792, 1.376, 24.115], [10.152, 8.311, 16.718], [9.118, 3.127, 22.302], [9.327, 4.995, 16.749], [8.118, -0.392, 18.385], [3.542, 4.872, 24.112], [1.144, 3.123, 22.109], [1.105, 8.375, 24.068], [1.438, -0.34, 20.012], [9.333, 1.404, 18.759], [8.793, 8.374, 24.115], [6.732, 3.036, 19.948], [6.393, 3.128, 22.102], [3.961, 8.516, 18.537], [4.048, 1.332, 18.762], [1.413, 6.548, 20.072], [7.644, 3.125, 23.688], [3.548, 8.379, 24.111], [6.352, 8.377, 24.056], [4.984, 8.378, 22.582], [0.139, 6.606, 18.503], [10.236, 8.376, 22.593], [3.547, 1.376, 24.111], [7.698, 4.906, 20.204], [3.863, 3.125, 22.294], [7.837, 1.334, 20.214], [4.81, 4.555, 17.073], [2.601, 4.92, 20.362], [3.868, 6.626, 22.302], [5.694, 2.554, 18.25], [4.983, 1.377, 22.582], [7.647, -0.376, 23.688], [1.103, 1.377, 24.07], [10.235, 1.376, 22.594], [2.397, 3.124, 23.692], [6.674, -0.4, 19.951], [9.552, 1.482, 16.551], [9.116, 6.629, 22.297], [6.347, 4.876, 24.059], [2.397, 6.625, 23.693], [6.394, 6.624, 22.1], [1.146, 6.628, 22.108], [5.3, 10.059, 18.407], [3.867, -0.372, 22.295], [2.571, 1.391, 20.249], [5.272, 1.355, 20.438], [2.402, -0.375, 23.694], [10.543, 1.381, 20.46], [6.643, 6.715, 19.935], [0.728, 6.076, 15.049], [0.183, 3.146, 18.56], [3.08, 3.214, 18.588], [1.099, 4.88, 24.06], [5.246, 8.418, 20.407], [8.79, 4.878, 24.112], [4.981, 4.875, 22.584], [1.172, 7.069, 16.748], [6.351, 1.378, 24.055], [10.631, -0.292, 18.532], [10.504, 4.919, 20.462], [9.215, 4.864, 18.815], [7.794, 8.404, 20.242], [9.12, -0.375, 22.302], [1.146, -0.376, 22.113], [6.395, -0.375, 22.102], [9.309, 8.433, 18.748], [10.231, 4.879, 22.588], [7.656, 8.923, 15.772], [5.198, 6.341, 15.417], [6.974, 2.021, 15.521], [9.296, 0.817, 11.414], [8.785, 1.877, 14.988], [9.392, 5.422, 15.015], [3.975, 1.584, 16.518], [3.958, 4.967, 18.752], [8.184, 3.137, 18.492], [4.708, 3.639, 14.711], [5.097, 6.735, 18.494], [2.84, 8.154, 16.747], [8.082, 6.71, 18.456], [2.52, 6.086, 18.178], [2.534, 8.267, 19.94], [1.504, -0.092, 16.161], [5.306, 2.793, 16.207], [8.051, 6.564, 14.75], [2.196, 3.208, 14.83], [8.462, 0.196, 13.888]]}, "run_times": ["melt and quench of 2 cells with the learned potential PET-MAD, 64 runs (164 atoms): 2,164 to 11,485 s each on 4 vCPUs (AMD EPYC, Intel Xeon).", "r²SCAN relaxation, 126 runs (164 atoms): 118 to 1,470 s each on 16 vCPUs (AMD EPYC, Intel Xeon).", "HSE06 single point, 4 runs (164 atoms): 446 to 1,003 s each on 16 vCPUs (AMD EPYC, Intel Xeon)."]}